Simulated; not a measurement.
{"formula": "MgAg2Zn9", "space_group": "R-3m", "property": "optical response and colour of a metal", "method": {"name": "r²SCAN", "program": "dft", "known_error": "In our tests on 21 metals, its reflectance near 633 nm missed the measured one by 4 percentage points in the median, but by 19 to 28 in copper, TiN and AuAl₂, and in an earlier test by 38 in VN."}, "notes": ["The spectrum is that of independent particles, without local fields or spin–orbit coupling. The free electrons' damping isn't calculated, but taken as 0.1 eV. The transitions between bands are smeared by 0.1 eV, and their lifetimes, which would smooth peaks and dips, are left out.", "A reflectance is a flat surface's at normal incidence, and the colour is that of its mirror reflection in daylight. They and ε are means over polarisations. The film is free-standing and has that mean ε, and the sunlight is AM1.5G. The sphere is far smaller than the wavelength, and a value for a range is a mean over photon energy.", "The lowest plasmon is taken as the first energy at which ε₁ rises through zero with an ε₂ under 2, or under 5 if that zero is sharp. The strongest peak of energy loss can lie far higher. Over 8 eV ε₁ often grazes zero, so the plasmon can be many eV wide, and another zero could have counted. Its energy hasn't been tested against measurement."], "structure": {"cell": {"a": 5.046, "c": 24.986}, "sites": [["Mg", "3a", 0, 0, 0], ["Ag", "6c", 0, 0, 0.1424], ["Zn", "3b", 0, 0, 0.5], ["Zn", "6c", 0, 0, 0.3333], ["Zn", "18h", 0.1648, 0.8352, 0.2479]], "relaxed_in": "r²SCAN", "starting_structure": "a calculated one from the Alexandria database"}, "values": {"unscreened_plasma_energy_of_free_electrons_eV": 4.64, "least_unscreened_plasma_energy_over_polarisations_eV": 4.41, "polarisation_of_plasmon_and_onset": "along c", "lowest_plasmon_eV": 11.0, "interband_onset_eV": null, "reflectance_percent": {"450 nm": 74, "550 nm": 70, "633 nm": 70, "650 nm": 71}, "permittivity_at_633_nm": {"ε1": -15, "ε2": 37}, "interband_ε2": {"0.5 eV": 53, "0.75 eV": 38, "1 eV": 49, "1.25 eV": 64, "1.5 eV": 65, "2 eV": 35, "3 eV": 16, "5 eV": 2.9}, "plasmonic_quality_−ε1/ε2_at_633_nm": 0.4, "colour_CIELAB": {"L*": 87, "a*": 1, "b*": -2, "C*": 3}, "sunlight_absorbed_by_an_opaque_piece_percent": 29, "daylight_through_a_10_nm_film_percent": 11, "width_of_hyperbolic_range_eV": 0.0, "absorption_of_a_small_sphere_in_water_um2_per_um3": {"400 to 700 nm": 7.8, "700 to 1350 nm": 2.3}, "mean_interband_ε2_from_800_to_2500_nm": 52}, "ground_state": {"method": "r²SCAN", "program": "dft", "energy_above_hull_meV_per_atom": 13, "magnetic_order": "none"}, "notes_on_the_results": {"notes": ["The free electrons' plasma energy is 4.64 eV (4.4 across c and 5.1 along c). The plasmon is given for light polarised along c, where the crystal conducts best. That polarisation's ε₁ first rises through zero at 0.75 eV, but with an ε₂ of 53 that is too damped to count as a plasmon. The lowest zero that is sharp, or has little loss, is the plasmon at 11.00 eV.", "Up to 8 eV, the mean ε₂ of the transitions between bands has a local peak of 72 at 1.4 eV. For light polarised along c, the ε₂ of the transitions between bands is already over 1 at 0.3 eV, the lowest energy that is looked at, so no onset is given. A clear window, in which it stays under 1 just above the plasmon, is looked for only where the plasmon lies under 5 eV.", "At 633 nm, depending on the polarisation, it reflects 72% across c and 68% along c, a contrast of 4 points.", "The absorption of a small sphere of it in water has no strong, clear peak between 0.5 and 5 eV, but rises to 113 μm² per μm³ by 5 eV. The sphere's plasmon needs ε₁ near −3.5 and a small ε₂."]}, "run_times": {"this_property": ["r²SCAN single point with independent-particle optics (12 atoms, 392 k-points, 136 bands, k·p interpolation between the k-points): 98 s on 4 vCPUs (AMD EPYC)."]}}